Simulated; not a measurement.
{"formula": "Mg6Pt5Ag", "space_group": "P2/m", "property": "relaxed structure and formation energy", "method": {"name": "r²SCAN", "program": "our DFT code", "known_error": "On alloys and other crystals with few anions or none in our tests, it missed measured formation enthalpies by 0.05 eV per atom and volumes by 1.5% on average. Its competing phases and elements may have used any of our builds. Put on one zero, their energies agreed within 0.13 meV per atom in nine of ten, but about one magnetic run in fifty ended in another state."}, "notes": ["A learned potential took the relaxation's first steps, and DFT finished it. No distortion of lower symmetry was looked for, except any that an order of spins or orbitals brings, so the crystal may be unstable against one.", "The values with spin–orbit coupling rest on a further run, with no atom moved. All the others leave it out. In our tests on six compounds, our DFT code and VASP differed by 0.01 eV per atom on average in the coupling's effect on the formation energy.", "The hull is built from a list of measured and predicted phases of these elements, in the same method. Most of those were relaxed by a learned potential and then loosely by DFT, which in a few left the potential's cell as it was.", "In our tests the cohesive energies of 22 transition metals missed by 0.4 eV per atom on average, and a compound carries its elements' errors in proportion.", "The states at the Fermi level are averaged over about 0.1 eV.", "A label such as Mg1 counts that element's sites, in the structure's order.", "The formation energy is relative to hcp Mg, fcc Pt and fcc Ag.", "Our list of phases has no other structure of this formula, so none was compared."], "values": {"formation_energy_eV_per_atom": -0.795, "energy_above_hull_meV_per_atom": 7, "cohesive_energy_eV_per_atom": 4.26, "band_gap_eV": 0.0, "states_at_fermi_level_per_eV_per_atom": 0.22, "unenhanced_sommerfeld_coefficient_mJ_per_K2_per_mol_of_atoms": 0.52, "density_g_per_cm3": 10.76, "volume_Å3_per_atom": 15.81, "magnetic_order": "none", "formation_energy_with_spin_orbit_eV_per_atom": -0.763, "band_gap_with_spin_orbit_eV": 0.0, "states_at_fermi_level_with_spin_orbit_per_eV_per_atom": 0.22, "dimensions_of_bonding": 3, "is_polar": false, "nearest_neighbours_Å": {"Mg–Pt": 2.71, "Mg–Ag": 2.78}, "neighbours": {"Mg1": "6 Pt (2 at 2.71, 2 at 2.73 and 2 at 2.74 Å), 2 Ag at 2.78 Å and 4 Mg (1 at 2.90, 2 at 3.01 and 1 at 3.07 Å) [cuboctahedron]", "Mg2": "7 Pt at 2.71 to 2.81 Å, 1 Ag at 2.83 Å and 4 Mg (2 at 2.95, 1 at 3.01 and 1 at 3.03 Å)", "Pt1": "8 Mg (4 at 2.73 and 4 at 2.81 Å), 2 Pt at 2.94 Å and 2 Ag at 2.99 Å [cuboctahedron]", "Pt2": "8 Mg (4 at 2.71, 2 at 2.74 and 2 at 2.75 Å) and 4 Pt (1 at 2.94, 2 at 2.99 and 1 at 3.10 Å)", "Pt3": "8 Mg (2 at 2.74, 4 at 2.75 and 2 at 2.79 Å), 1 Ag at 2.94 Å and 3 Pt (2 at 2.99 and 1 at 3.10 Å)", "Ag": "8 Mg (4 at 2.78 and 4 at 2.83 Å) and 4 Pt (2 at 2.94 and 2 at 2.99 Å) [cuboctahedron]"}, "lowest_mixture_of_other_formulas": [{"formula": "MgPt", "space_group": "P4/mmm", "share_of_atoms": 0.667, "formation_energy_eV_per_atom": -0.912, "structure_is_by_analogy": true}, {"formula": "Mg2PtAg", "space_group": "Fm-3m", "share_of_atoms": 0.333, "formation_energy_eV_per_atom": -0.583, "structure_is_from": "the Materials Project"}], "energy_above_that_mixture_meV_per_atom": 7}, "structure": {"cell": {"a": 4.627, "b": 5.975, "c": 6.958, "beta": 99.61}, "sites": [["Mg", "2i", 0, 0.243, 0], ["Mg", "4o", 0.3211, 0.2465, 0.6571], ["Pt", "1d", 0.5, 0, 0], ["Pt", "2m", 0.1736, 0, 0.3278], ["Pt", "2n", 0.1698, 0.5, 0.3259], ["Ag", "1e", 0.5, 0.5, 0]], "relaxed_in": "r²SCAN", "before_relaxation": {"source": "a calculated one from the Alexandria database", "space_group": "P2/m", "cell": {"a": 4.487, "b": 6.473, "c": 6.933, "beta": 104.18}, "sites": [["Mg", "2i", 0, 0.2421, 0], ["Mg", "4o", 0.3268, 0.2462, 0.6586], ["Pt", "1d", 0.5, 0, 0], ["Pt", "2m", 0.1689, 0, 0.3305], ["Pt", "2n", 0.164, 0.5, 0.3276], ["Ag", "1e", 0.5, 0.5, 0]]}}, "notes_on_the_results": {"notes": ["No lower state came from starting with parallel spins."]}, "run_times": {"relaxation_and_ground_state": ["The learned potential PET-MAD, first guess at the structure, which DFT may not use (12 atoms): 20 s on 4 vCPUs (AMD EPYC).", "Our DFT code, r²SCAN single point, 2 runs (12 atoms): 14 s (180 k-points, light settings) and 16 s (54 k-points, spin-polarised) on 4 vCPUs (AMD EPYC).", "Our DFT code, r²SCAN single point, 3 runs (12 atoms): from 9 s (180 k-points, spin-polarised, light settings) to 12 s (490 k-points) on 16 vCPUs (AMD EPYC), summing to 30 s.", "Our DFT code, r²SCAN relaxation (12 atoms, 192 k-points, 8 steps): 14 s on 16 vCPUs (AMD EPYC).", "Our DFT code, r²SCAN single point with band energies (12 atoms, 270 k-points, bands at 348 k-points): 19 s on 16 vCPUs (AMD EPYC).", "Our DFT code, r²SCAN single point with density of states (12 atoms, 112 k-points, 896-point k-mesh for the density of states): 16 s on 16 vCPUs (AMD EPYC).", "Our DFT code, r²SCAN+SOC single point with density of states (12 atoms, 112 k-points, 896-point k-mesh for the density of states): 44 s on 16 vCPUs (AMD EPYC).", "Together these used 36 vCPU-minutes."]}}